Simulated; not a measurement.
{"material": "Pd(001) on Ti-ended Ti₃AlC₂(0001) (312 MAX structure)", "family": "metal films on ceramics with which they would react", "design": {"metal": "Pd(001)", "substrate": "Ti3AlC2(0001):Ti"}, "interface": "Pd(001) on Ti-ended Ti₃AlC₂(0001) (312 MAX structure)", "metal_structure": "fcc", "model": "A clean film on a clean face, at 0 K. It is strained to a common cell with at least six of its atoms to a layer, and never to a smaller one or a multiple of that, even where the two lattices match, so it usually meets the face at many different sites. The work of adhesion is the work to part them, or twice the metal's surface energy if that is less. The contact angle follows from it by the Young–Dupré equation.", "method": "r²SCAN+rVV10 with PAW at 450 eV, in the DFT code. The learned potential PET-MAD searched for the face's reconstruction and the film's placing, and DFT relaxed the lowest that it found, with the ceramic's lower half held and the film's outer layers rigid. There is no dipole correction. Each material's crystal and surface energy, and an insulator's band edges, were calculated once beforehand, and aren't among this design's timed runs.", "check_against_measurements": {"summary": "This method failed its check. On 45 pairs that would react, changes in the work of adhesion were 1.3 J/m² from those of liquid drops, mostly read at second hand, where 0.45 was allowed and predicting none gives 0.94. Under half of the large changes had the right sign. The drops' works were divided by 0.78, for temperature. A real drop lies on the products of its reaction, while this film lies on the unreacted crystal. The angle was not scored, and the height and any barrier are unchecked.", "properties": {}}, "warnings": ["This face's ending names its highest atoms, or an ionic crystal's highest cation, which needn't make up its whole outer plane."], "caution": "Some of these results are doubtful; see the notes after them.", "work_of_adhesion_J_per_m2": 4.2, "work_to_part_J_per_m2": 5.79, "work_to_part_before_sides_relax_J_per_m2": 5.88, "work_to_part_by_PET_MAD_J_per_m2": 5.3, "given_back_as_sides_relax_J_per_m2": {"film": 0.02, "ceramic": 0.07}, "contact_angle_degrees": 0, "metal_surface_energy_J_per_m2": 2.1, "ceramic_surface_energy_mean_of_both_faces_J_per_m2": 2.29, "first_layer_above_highest_ceramic_atom_angstrom": 2.08, "first_layer_to_nearest_ceramic_atom": {"Pd–Ti": {"least_angstrom": 2.52, "mean_angstrom": 2.55, "film_atoms": 8, "film_atoms_near_the_least": 8, "near_means_within_angstrom": 0.35}, "Pd–C": {"least_angstrom": 3.27, "mean_angstrom": 3.37, "film_atoms": 8, "film_atoms_near_the_least": 8, "near_means_within_angstrom": 0.35}, "Pd–Al": {"least_angstrom": 9.13, "mean_angstrom": 9.2, "film_atoms": 8, "film_atoms_near_the_least": 8, "near_means_within_angstrom": 0.35}}, "in_the_top_angstrom_of_a_cell_of_the_bare_face": "1 Ti", "area_angstrom2": 56.9, "film_principal_strains": [-0.0258, -0.0357], "angle_as_laid_between_film_shortest_in_plane_bond_and_face_shortest_repeat_degrees": 0.0, "k_mesh": [5, 3, 1], "crystals": ["Ti₃AlC₂ is indexed in P63/mmc, with a = 3.064 Å, c = 18.600 Å, as DFT relaxed it. It started from the Materials Project's entry mp-3747, which PET-MAD relaxed first."], "structure_relaxed_by_PET_MAD": {"cell_angstrom": [[4.596, -2.653, 0.0], [3.064, 10.614, 0.0], [0.0, 0.0, 35.554]], "elements": ["Ti", "Ti", "Ti", "Ti", "Ti", "Ti", "Ti", "C", "C", "C", "C", "C", "C", "C", "Ti", "Ti", "Ti", "Ti", "Ti", "Ti", "Ti", "C", "C", "C", "C", "C", "C", "C", "Ti", "Ti", "Ti", "Ti", "Ti", "Ti", "Ti", "Al", "Al", "Al", "Al", "Al", "Al", "Al", "Ti", "Ti", "Ti", "Ti", "Ti", "Ti", "Ti", "C", "C", "C", "C", "C", "C", "C", "Ti", "Ti", "Ti", "Ti", "Ti", "Ti", "Ti", "C", "C", "C", "C", "C", "C", "C", "Ti", "Ti", "Ti", "Ti", "Ti", "Ti", "Ti", "Al", "Al", "Al", "Al", "Al", "Al", "Al", "Pd", "Pd", "Pd", "Pd", "Pd", "Pd", "Pd", "Pd", "Pd", "Pd", "Pd", "Pd", "Pd", "Pd", "Pd", "Pd", "Pd", "Pd", "Pd", "Pd", "Pd", "Pd", "Pd", "Pd", "Pd", "Pd", "Pd", "Pd", "Pd", "Pd", "Pd", "Pd"], "positions_angstrom": [[6.112, 3.508, 21.849], [4.587, 0.871, 21.879], [3.081, 3.547, 21.807], [3.07, -1.757, 21.876], [1.544, 0.872, 21.793], [4.612, 6.216, 21.844], [3.06, 8.819, 21.811], [3.049, 7.06, 20.74], [1.514, 4.414, 20.734], [4.598, 4.436, 20.74], [4.582, -0.881, 20.733], [3.062, 1.773, 20.742], [6.123, 7.089, 20.734], [1.523, -0.893, 20.742], [4.592, 7.961, 19.43], [3.057, 5.309, 19.43], [6.119, 5.305, 19.43], [1.52, 2.657, 19.428], [4.59, 2.65, 19.43], [-0.012, 0.002, 19.428], [3.061, -0.002, 19.429], [6.121, 3.537, 18.135], [4.588, 0.884, 18.134], [3.058, 3.536, 18.135], [3.056, -1.769, 18.134], [1.526, 0.883, 18.135], [4.589, 6.19, 18.135], [3.058, 8.843, 18.135], [3.057, 7.075, 17.054], [1.525, 4.421, 17.053], [4.588, 4.422, 17.053], [4.589, -0.886, 17.052], [3.056, 1.769, 17.053], [6.121, 7.074, 17.053], [1.524, -0.885, 17.053], [4.591, 7.962, 14.766], [3.059, 5.308, 14.766], [6.123, 5.308, 14.766], [1.526, 2.655, 14.766], [4.591, 2.655, 14.766], [-0.006, 0.002, 14.766], [3.059, 0.001, 14.766], [3.064, 7.076, 12.473], [1.532, 4.422, 12.473], [4.596, 4.422, 12.473], [4.596, -0.884, 12.473], [3.064, 1.769, 12.473], [6.128, 7.076, 12.473], [1.532, -0.884, 12.473], [6.128, 3.538, 11.401], [4.596, 0.884, 11.401], [3.064, 3.538, 11.401], [6.128, 8.845, 11.401], [1.532, 0.884, 11.401], [4.596, 6.191, 11.401], [3.064, 8.845, 11.401], [4.596, 7.96, 10.104], [3.064, 5.307, 10.104], [6.128, 5.307, 10.104], [1.532, 2.653, 10.104], [4.596, 2.653, 10.104], [4.596, -2.653, 10.104], [3.064, -0.0, 10.104], [3.064, 7.076, 8.824], [1.532, 4.422, 8.824], [4.596, 4.422, 8.824], [4.596, -0.884, 8.824], [3.064, 1.769, 8.824], [6.128, 7.076, 8.824], [1.532, -0.884, 8.824], [6.128, 3.538, 7.735], [4.596, 0.884, 7.735], [3.064, 3.538, 7.735], [6.128, 8.845, 7.735], [1.532, 0.884, 7.735], [4.596, 6.191, 7.735], [3.064, 8.845, 7.735], [4.596, 7.96, 5.5], [3.064, 5.307, 5.5], [6.128, 5.307, 5.5], [1.532, 2.653, 5.5], [4.596, 2.653, 5.5], [7.66, 7.96, 5.5], [3.064, -0.0, 5.5], [6.368, 1.162, 23.981], [7.722, 3.452, 23.972], [9.062, 5.791, 23.945], [10.414, 8.158, 23.936], [8.726, -0.101, 23.942], [10.082, 2.23, 23.968], [6.793, 7.204, 23.98], [8.096, 9.5, 23.972], [4.563, 0.696, 26.054], [5.911, 3.008, 26.051], [7.256, 5.328, 26.041], [8.594, 7.657, 26.032], [6.873, -0.631, 26.032], [8.222, 1.692, 26.04], [9.558, 4.018, 26.05], [10.887, 6.342, 26.054], [6.388, 1.194, 28.108], [7.729, 3.515, 28.108], [9.069, 5.837, 28.108], [10.41, 8.159, 28.108], [8.686, -0.133, 28.108], [10.027, 2.189, 28.108], [6.771, 7.164, 28.108], [8.112, 9.486, 28.108], [4.569, 0.696, 30.054], [5.91, 3.018, 30.054], [7.25, 5.34, 30.054], [8.59, 7.661, 30.054], [6.867, -0.631, 30.054], [8.208, 1.691, 30.054], [9.548, 4.013, 30.054], [10.888, 6.334, 30.054]]}, "structure_relaxed_by_DFT": {"cell_angstrom": [[4.596, -2.653, 0.0], [3.064, 10.614, 0.0], [0.0, 0.0, 35.554]], "elements": ["Ti", "Ti", "Ti", "Ti", "Ti", "Ti", "Ti", "C", "C", "C", "C", "C", "C", "C", "Ti", "Ti", "Ti", "Ti", "Ti", "Ti", "Ti", "C", "C", "C", "C", "C", "C", "C", "Ti", "Ti", "Ti", "Ti", "Ti", "Ti", "Ti", "Al", "Al", "Al", "Al", "Al", "Al", "Al", "Ti", "Ti", "Ti", "Ti", "Ti", "Ti", "Ti", "C", "C", "C", "C", "C", "C", "C", "Ti", "Ti", "Ti", "Ti", "Ti", "Ti", "Ti", "C", "C", "C", "C", "C", "C", "C", "Ti", "Ti", "Ti", "Ti", "Ti", "Ti", "Ti", "Al", "Al", "Al", "Al", "Al", "Al", "Al", "Pd", "Pd", "Pd", "Pd", "Pd", "Pd", "Pd", "Pd", "Pd", "Pd", "Pd", "Pd", "Pd", "Pd", "Pd", "Pd", "Pd", "Pd", "Pd", "Pd", "Pd", "Pd", "Pd", "Pd", "Pd", "Pd", "Pd", "Pd", "Pd", "Pd", "Pd", "Pd"], "positions_angstrom": [[6.12, 3.504, 21.814], [4.592, 0.869, 21.829], [3.087, 3.548, 21.785], [3.074, -1.761, 21.829], [1.545, 0.873, 21.773], [4.619, 6.211, 21.812], [3.064, 8.814, 21.786], [3.057, 7.06, 20.708], [1.525, 4.413, 20.701], [4.604, 4.432, 20.708], [4.592, -0.884, 20.698], [3.068, 1.772, 20.711], [6.131, 7.084, 20.701], [1.529, -0.894, 20.71], [4.598, 7.959, 19.414], [3.064, 5.307, 19.415], [6.126, 5.302, 19.415], [1.529, 2.654, 19.415], [4.596, 2.648, 19.414], [-0.004, -0.002, 19.415], [3.065, -0.003, 19.414], [6.127, 3.537, 18.128], [4.595, 0.883, 18.129], [3.062, 3.536, 18.127], [3.062, -1.771, 18.129], [1.53, 0.883, 18.126], [4.594, 6.189, 18.128], [3.063, 8.844, 18.127], [3.064, 7.075, 17.047], [1.531, 4.422, 17.046], [4.595, 4.42, 17.047], [4.594, -0.885, 17.046], [3.063, 1.767, 17.048], [6.126, 7.074, 17.046], [1.532, -0.886, 17.048], [4.596, 7.96, 14.765], [3.064, 5.306, 14.765], [6.128, 5.306, 14.765], [1.532, 2.653, 14.765], [4.596, 2.652, 14.765], [0.0, -0.001, 14.765], [3.064, -0.001, 14.765], [3.064, 7.076, 12.473], [1.532, 4.422, 12.473], [4.596, 4.422, 12.473], [4.596, -0.884, 12.473], [3.064, 1.769, 12.473], [6.128, 7.076, 12.473], [1.532, -0.884, 12.473], [6.128, 3.538, 11.401], [4.596, 0.884, 11.401], [3.064, 3.538, 11.401], [6.128, 8.845, 11.401], [1.532, 0.884, 11.401], [4.596, 6.191, 11.401], [3.064, 8.845, 11.401], [4.596, 7.96, 10.104], [3.064, 5.307, 10.104], [6.128, 5.307, 10.104], [1.532, 2.653, 10.104], [4.596, 2.653, 10.104], [4.596, -2.653, 10.104], [3.064, 0.0, 10.104], [3.064, 7.076, 8.824], [1.532, 4.422, 8.824], [4.596, 4.422, 8.824], [4.596, -0.884, 8.824], [3.064, 1.769, 8.824], [6.128, 7.076, 8.824], [1.532, -0.884, 8.824], [6.128, 3.538, 7.735], [4.596, 0.884, 7.735], [3.064, 3.538, 7.735], [6.128, 8.845, 7.735], [1.532, 0.884, 7.735], [4.596, 6.191, 7.735], [3.064, 8.845, 7.735], [4.596, 7.96, 5.5], [3.064, 5.307, 5.5], [6.128, 5.307, 5.5], [1.532, 2.653, 5.5], [4.596, 2.653, 5.5], [7.66, 7.96, 5.5], [3.064, -0.0, 5.5], [6.366, 1.184, 23.928], [7.722, 3.482, 23.921], [9.063, 5.811, 23.899], [10.408, 8.158, 23.887], [8.702, -0.115, 23.898], [10.052, 2.211, 23.92], [6.773, 7.189, 23.928], [8.088, 9.502, 23.929], [4.556, 0.697, 25.999], [5.904, 3.005, 25.995], [7.25, 5.326, 25.987], [8.587, 7.658, 25.977], [6.867, -0.626, 25.977], [8.219, 1.698, 25.986], [9.558, 4.024, 25.995], [10.883, 6.346, 25.999], [6.388, 1.195, 28.044], [7.729, 3.517, 28.044], [9.069, 5.838, 28.044], [10.41, 8.16, 28.044], [8.686, -0.132, 28.044], [10.027, 2.19, 28.044], [6.771, 7.165, 28.044], [8.112, 9.487, 28.044], [4.569, 0.697, 29.99], [5.91, 3.019, 29.99], [7.25, 5.341, 29.99], [8.59, 7.663, 29.99], [6.867, -0.629, 29.99], [8.208, 1.692, 29.99], [9.548, 4.014, 29.99], [10.888, 6.336, 29.99]]}, "work_of_adhesion_is_capped": "The calculated work to part is larger than the metal's own work of cohesion, so the work of adhesion is the latter. The work to part is the interface's, and a margin of under about 0.1 J/m² doesn't settle which would break first.", "notes_on_the_results": {"known_limit": "The work to part is the strained film's, while the metal's surface energy is the unstrained one. The contact angle, the cap on the work of adhesion and any interface energy therefore mix the two, and may be biased where the strain changes the film's area by over 5%, as it does in this cell. The size of that bias wasn't calculated. ", "warnings": ["By PET-MAD's energies of known phases, these two would react, by 0.34 eV an atom. This is their contact before any new phase has grown."]}, "run_times": ["search of a film's placings with PET-MAD (116 atoms): 35 s on 16 vCPUs (Intel Xeon).", "r²SCAN+rVV10 relaxation of a slab, 5 runs (32 to 116 atoms): 70 to 488 s each on 16 vCPUs (Intel Xeon)."]}